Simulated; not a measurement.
{"material": "amorphous Si₅₅Al₄₅ oxynitride with 37% N", "family": "silicate glasses and oxynitrides", "design": {"base": "Si", "second": "Al", "second_percent": 45, "third": null, "third_percent": 0, "fourth": null, "fourth_percent": 0, "nitrogen": 37}, "nominal_atomic_percent": {"Al": 18.02, "N": 22.19, "O": 37.78, "Si": 22.02}, "method": "One cell of this glass, which learned potentials quenched from the melt and DFT then relaxed. One cell's values scatter about the glass's. Springs kept the hot anions from pairing. So fast a quench leaves more disorder than a real glass has, and the composition may really crystallise or unmix. VASP then calculated the cells in r²SCAN+rVV10 at one k-point, without spin. A cell counts as relaxed if no force is over 0.15 eV/Å. A learned potential proposes how the ions follow a strain or a field, and directions in which it slides are pinned. That can leave one cell's modulus a fifth too high. The moduli are Voigt's averages, an upper bound. Neighbours are counted within 1.32 times the cation's usual distance to its three nearest anions, and their means are over the cations. The mean bond length averages each kind of bond's median. The formation energy is from the elements' crystals and molecules, whose runs had their own cutoff and k-meshes, with no correction. The electrons' responses are plain r²SCAN's. The spectrum is of independent electrons on a finer mesh, with the empty bands raised by HSE06's shift. Tauc's line is fitted where α is 30,000 to 200,000 per cm, and no gap is given where it ends well below the cells' lowest transitions. The index is at 633 nm, from ε∞ in a finite field, with that spectrum's dispersion.", "check_against_measurements": {"summary": "Against measurements on dense films and bulk glasses of oxides and oxynitrides, this method's mean error, and its root-mean-square error in a change, were: density 1% low and 5% (45 cases); Young's modulus 18% low and 21% (29 cases); index 1% high and 3% (34 cases); dielectric constant κ 3% low and 37% (76 cases); Tauc gap 13% low and 23% (31 cases, and 1 with no value). Over amorphous materials of all sorts, they were 1% high and 2% for 50 bond lengths, and 1% high and 13% for 53 coordination numbers. No formation energy or thermal conductivity was compared.", "properties": {"density": {"bar": "met", "least_change_taken_as_resolved": "12%"}, "Young's modulus": {"bar": "missed, with an error in a change of 21% (23% among films), against a bar of 11% and 64% for predicting no change", "least_change_taken_as_resolved": "26%"}, "refractive index": {"bar": "missed, with an error in a change of 4.1% among films, against a bar of 3.5% and 19% for predicting no change", "least_change_taken_as_resolved": "7%"}, "dielectric constant κ": {"bar": "missed, with an error in a change of 37% (45% among films), against a bar of 15% and 90% for predicting no change", "least_change_taken_as_resolved": "45%"}, "Tauc gap": {"bar": "missed, with an error in a change of 23%, against a bar of 9% and 39% for predicting no change", "least_change_taken_as_resolved": "26%"}, "mean bond length": {"bar": "missed, with an error in a change of 2.7% among films, against a bar of 2% and 22% for predicting no change", "least_change_taken_as_resolved": "4%"}, "mean coordination number": {"bar": "missed, with an error in a change of 13% (15% among films), against a bar of 10% and 69% for predicting no change", "least_change_taken_as_resolved": "17%"}}}, "atoms_in_the_cell": {"Al": 18, "N": 22, "O": 36, "Si": 21}, "density_g_per_cm3": 2.976, "youngs_modulus_gpa": 165.527, "mean_coordination": 4.231, "mean_bond_length_angstrom": 1.77, "formation_energy_ev_per_atom": -2.292, "static_dielectric_constant": 8.329, "refractive_index": 1.785, "tauc_gap_ev": 5.138, "bulk_modulus_gpa": 108.569, "shear_modulus_gpa": 66.429, "electronic_dielectric_constant": 3.124, "hse06_gap_between_levels_at_gamma_ev": 4.166, "failures": [], "structure_from_the_learned_potential": {"cubic_cell_side_angstrom": 10.318, "positions_angstrom": {"Al": [[7.097, 10.236, 7.41], [0.432, 9.897, 0.801], [2.459, 1.723, 2.996], [0.635, 3.508, 7.972], [4.462, 6.995, 2.397], [9.675, 5.501, 1.435], [9.986, 9.429, 7.754], [6.242, 9.003, 9.546], [3.077, 2.193, 10.15], [3.108, 9.331, 9.42], [5.906, 6.042, 5.062], [0.226, 3.726, 3.377], [4.712, 3.1, 1.947], [8.481, 5.238, 6.937], [0.887, 0.971, 5.178], [8.183, 3.453, 9.468], [5.186, 5.361, 7.687], [0.673, 8.009, 4.086]], "N": [[3.832, 1.413, 1.607], [7.607, 5.682, 5.381], [8.535, 9.476, 6.547], [8.101, 5.034, 0.257], [5.49, 5.829, 1.359], [7.399, 9.477, 3.844], [1.213, 5.307, 7.81], [1.071, 2.141, 6.884], [1.197, 9.954, 6.674], [5.147, 3.643, 7.075], [0.771, 7.988, 8.193], [8.956, 9.984, 1.306], [0.432, 6.462, 0.249], [7.38, 0.036, 9.191], [9.103, 2.13, 10.274], [6.51, 3.551, 2.361], [4.925, 6.659, 6.432], [4.883, 9.326, 5.342], [3.166, 6.71, 1.04], [0.947, 2.22, 3.857], [4.655, 9.43, 10.314], [1.589, 7.326, 5.583]], "O": [[1.101, 8.104, 2.411], [7.117, 7.561, 9.955], [1.368, 2.987, 9.682], [8.114, 5.912, 2.565], [3.816, 3.861, 0.563], [5.793, 7.245, 3.752], [4.31, 5.74, 9.095], [6.99, 2.821, 5.035], [10.212, 9.736, 4.393], [5.872, 8.895, 7.762], [3.46, 6.195, 3.606], [9.092, 6.404, 8.413], [6.952, 5.515, 8.126], [9.26, 7.536, 4.408], [8.291, 1.559, 3.114], [9.987, 5.343, 5.715], [4.755, 9.087, 2.637], [3.316, 3.482, 3.116], [1.11, 1.226, 1.222], [6.58, 2.98, 9.289], [6.181, 1.352, 7.083], [4.706, 1.832, 4.769], [0.089, 5.603, 3.237], [3.519, 0.785, 6.8], [2.676, 0.398, 4.295], [9.129, 3.836, 7.979], [4.968, 4.456, 4.696], [10.038, 10.161, 9.385], [8.853, 3.922, 3.834], [4.311, 1.964, 9.023], [6.393, 0.439, 1.7], [1.816, 8.88, 0.274], [0.153, 3.793, 1.556], [3.321, 8.526, 7.648], [2.224, 4.653, 5.296], [2.325, 0.584, 9.072]], "Si": [[1.252, 5.698, 6.124], [1.662, 7.378, 1.04], [4.771, 8.257, 6.748], [0.292, 2.5, 0.547], [7.728, 6.239, 9.375], [7.585, 2.931, 3.548], [4.144, 5.506, 0.33], [3.391, 4.737, 4.184], [4.838, 10.312, 1.405], [8.742, 9.092, 4.914], [5.573, 2.417, 8.19], [0.424, 6.476, 8.824], [8.65, 0.48, 10.104], [1.77, 8.353, 6.907], [7.827, 0.153, 2.457], [6.954, 5.073, 1.65], [3.974, 0.483, 5.302], [8.895, 5.757, 4.24], [5.496, 3.035, 5.576], [2.034, 0.93, 7.483], [5.795, 8.866, 3.953]]}}, "structure_relaxed_by_dft": {"cubic_cell_side_angstrom": 10.302, "positions_angstrom": {"Al": [[7.09, 10.232, 7.4], [0.443, 9.849, 0.853], [2.436, 1.707, 2.984], [0.64, 3.506, 7.965], [4.454, 6.993, 2.386], [9.661, 5.5, 1.439], [9.971, 9.425, 7.753], [6.244, 8.993, 9.531], [3.066, 2.176, 10.14], [3.108, 9.324, 9.389], [5.891, 6.024, 5.057], [0.244, 3.734, 3.381], [4.706, 3.084, 1.953], [8.466, 5.229, 6.935], [0.866, 0.97, 5.173], [8.173, 3.438, 9.462], [5.165, 5.353, 7.682], [0.667, 7.989, 4.06]], "N": [[3.826, 1.399, 1.605], [7.594, 5.674, 5.381], [8.527, 9.471, 6.543], [8.095, 5.023, 0.258], [5.487, 5.834, 1.341], [7.385, 9.454, 3.842], [1.21, 5.301, 7.794], [1.058, 2.148, 6.873], [1.192, 9.947, 6.655], [5.122, 3.638, 7.059], [0.768, 7.976, 8.165], [8.947, 9.957, 1.319], [0.419, 6.457, 0.237], [7.374, 0.051, 9.179], [9.091, 2.122, 10.28], [6.504, 3.551, 2.36], [4.901, 6.643, 6.421], [4.871, 9.303, 5.332], [3.147, 6.684, 1.056], [0.941, 2.215, 3.859], [4.653, 9.405, 10.294], [1.586, 7.312, 5.556]], "O": [[1.053, 8.146, 2.364], [7.125, 7.559, 9.947], [1.372, 2.987, 9.676], [8.106, 5.911, 2.561], [3.811, 3.844, 0.57], [5.787, 7.219, 3.744], [4.272, 5.727, 9.079], [6.996, 2.814, 5.034], [10.198, 9.717, 4.383], [5.87, 8.883, 7.75], [3.454, 6.189, 3.598], [9.071, 6.391, 8.387], [6.925, 5.509, 8.121], [9.24, 7.522, 4.404], [8.278, 1.551, 3.12], [9.968, 5.333, 5.701], [4.746, 9.061, 2.629], [3.303, 3.468, 3.108], [1.128, 1.222, 1.236], [6.566, 2.99, 9.275], [6.172, 1.365, 7.059], [4.722, 1.813, 4.734], [0.104, 5.618, 3.233], [3.512, 0.802, 6.776], [2.672, 0.377, 4.27], [9.118, 3.828, 7.978], [4.966, 4.443, 4.684], [10.035, 10.133, 9.394], [8.848, 3.93, 3.815], [4.304, 1.957, 9.012], [6.381, 0.437, 1.706], [1.825, 8.858, 0.249], [0.16, 3.797, 1.56], [3.315, 8.518, 7.635], [2.222, 4.637, 5.288], [2.322, 0.59, 9.056]], "Si": [[1.252, 5.689, 6.11], [1.655, 7.366, 1.019], [4.765, 8.243, 6.74], [0.298, 2.494, 0.56], [7.716, 6.228, 9.365], [7.581, 2.932, 3.542], [4.127, 5.49, 0.337], [3.389, 4.726, 4.173], [4.83, 10.289, 1.398], [8.728, 9.081, 4.914], [5.558, 2.421, 8.177], [0.422, 6.474, 8.799], [8.648, 0.47, 10.1], [1.763, 8.345, 6.879], [7.817, 0.144, 2.463], [6.943, 5.071, 1.645], [3.964, 0.477, 5.28], [8.88, 5.753, 4.242], [5.496, 3.015, 5.567], [2.027, 0.941, 7.464], [5.786, 8.838, 3.948]]}}, "run_times": ["melt and quench on the learned potential PET-MAD-S 1.6 (with VASP's single points, to correct its pressure), 6 runs (97 to 100 atoms): 5,680 to 7,427 s each on 4 vCPUs (AMD EPYC).", "r²SCAN+rVV10 relaxation in VASP, 6 runs (97 to 100 atoms): 179 to 293 s each on 16 vCPUs (AMD EPYC, Intel Xeon).", "r²SCAN response to a field in VASP, 4 runs (97 to 100 atoms): 392 to 1,063 s each on 16 vCPUs (AMD EPYC, Intel Xeon).", "r²SCAN+rVV10 force constants in VASP, 4 runs (97 to 100 atoms): 350 to 549 s each on 16 vCPUs (AMD EPYC, Intel Xeon).", "r²SCAN+rVV10 elastic constants in VASP, 6 runs (97 to 100 atoms): 490 to 893 s each on 16 vCPUs (AMD EPYC, Intel Xeon).", "HSE06 levels in VASP, 4 runs (97 to 100 atoms): 78 to 335 s each on 16 vCPUs (AMD EPYC, Intel Xeon).", "r²SCAN optical spectrum in VASP, 4 runs (97 to 100 atoms): 402 to 562 s each on 16 vCPUs (AMD EPYC)."]}